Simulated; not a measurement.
{"formula": "Rb3Au7", "space_group": "Cmmm", "property": "surface energy and work function", "of": {"face": "(1 1 0)", "terminations": ["RbAu, with Rb at 0.84 Å beneath it as cut", "Rb, with 2 Au at 1.18 Å beneath it as cut"]}, "method": {"name": "r²SCAN on a slab", "program": "dft", "known_error": "In our r²SCAN tests, work functions were 0.2 eV too low on average and up to 0.7 (37 faces of 16 crystals), and five elements' mean surface energies within 21% of measurement; compounds' are untested."}, "notes": ["The surface stress is rough: in our test on one face of a metal, it went from 0.8 to 1.9 N/m with the mesh and the thickness.", "The slab's two sides differ, so its energy and stress are their means, and any pair of numbers is in the order of the terminations.", "The slab is bare and stoichiometric. A learned potential (PET-OMat) chose its cut and starting positions, from which r²SCAN relaxed it, with its middle held. A reconstruction may have been missed, and no other thickness was tried.", "The values leave out spin–orbit coupling."], "values": {"mean_surface_energy_J_per_m2": 0.41, "work_function_eV": [2.66, 2.51], "mean_tensile_surface_stress_averaged_over_directions_N_per_m": 0.5, "outer_atoms_move_out_from_slab_middle_A": [{"Rb": 0.08, "Au": -0.05}, {"Rb": -0.02}]}, "structure": {"cell": {"a": 5.613, "b": 13.428, "c": 7.308}, "sites": [["Rb", "2a", 0, 0, 0], ["Rb", "4j", 0, 0.1631, 0.5], ["Au", "2c", 0.5, 0, 0.5], ["Au", "4e", 0.25, 0.25, 0], ["Au", "8n", 0, 0.3919, 0.1966]], "relaxed_in": "r²SCAN", "starting_structure": "a measured one from the Crystallography Open Database", "slab": {"atoms": 30, "thickness_A": 15.5, "surface_cell": {"a": 7.31, "b": 7.28, "gamma": 90.0}}}, "ground_state": {"method": "r²SCAN", "program": "dft", "energy_above_hull_meV_per_atom": 0, "magnetic_order": "none"}, "notes_on_the_results": {"notes": ["The cut breaks 24.4 Rb–Au (3.47 to 4.08 Å), 7.5 Rb–Rb (3.65 to 4.38 Å) and 5.6 Au–Au (2.77 to 2.81 Å) bonds per nm², for the two new faces together.", "Another cut of this face gives 0.41 J/m²."]}, "run_times": {"this_property": ["The learned potential PET-OMat, first guess at the structure, which DFT may not use (10 atoms): 7 s on 4 vCPUs (Intel Xeon).", "The learned potential PET-OMat, screening and relaxations of candidate slabs, 3 runs (at most 112 atoms): from 73 s (1 face) to 6.6 min (12 faces) on 16 vCPUs (AMD EPYC), summing to 9.4 min.", "r²SCAN relaxation in a fixed cell, 5 runs (cell with vacuum): from 30 s (20 atoms, 35 k-points, 4 steps) to 2.3 min (60 atoms, 15 k-points, 4 steps) on 16 vCPUs, summing to 5.9 min.", "r²SCAN single point, 10 runs: from 22 s (10 atoms, 800 k-points) to 1.8 min (60 atoms, 32 k-points, cell with vacuum) on 16 vCPUs (AMD EPYC), summing to 10 min.", "Together these used 6.8 vCPU-hours.", "These runs were for 5 cuts of its faces together."]}}